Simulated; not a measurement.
{"property": "core-level binding energies and their shifts (XPS)", "surface": "bare NiAl(110)", "species": "SiH3(NEt2) ((diethylamino)silane), adsorbed whole. Its Si is bonded to 2 Ni of the surface; 2 of its H are each bonded to 1 Ni of the surface; its N is bonded to 1 Al of the surface.", "structure_from": "r²SCAN+rVV10 in our DFT code relaxed it, after a search with a learned potential. It's the lowest structure found in which the adsorbate stays whole, and its reactions, which may lead lower, weren't searched for. In that functional it lies at -2.01 eV from the clean slab and the free adsorbate.", "series": ["Core levels after adsorption of the monoaminosilanes on bare NiAl(110), changing the amino group", "Core levels after adsorption of SiH3(NEt2) on bare silicides and aluminides, changing the compound"], "slab": "The slab was cut from the bulk crystal, with 4 atomic layers. The lowest 2 are held at the bulk's places. Here its cell has 32 Ni, 32 Al, Si, 13 H, 4 C and N in all, on 0.92 nm², which makes 1.08 of the added species per nm².", "definition": "A binding energy is the energy that takes one electron out of that atom's core shell, with the other electrons relaxed and the nuclei held, as in the main line of an X-ray photoelectron spectrum (XPS). It counts from the Fermi level. For a shift from a gas, the clean face's work function is added. A shift is this line less the other, so that a positive one is a higher binding energy. Its initial-state part is the change in the depth of the shell's Kohn–Sham level without a hole, and its final-state part is the rest, which is negative where the hole is better screened. Satellites, multiplets and vibrations are left out.", "method": "Plane-wave PAW DFT in VASP 6.6.1, in r²SCAN, RPBE and PBEsol, all on that one structure, with a cutoff of 450 eV, real-space projectors, Gaussian smearing of 0.15 eV, a Γ-centred 3×3 mesh, and the Coulomb kernel cut off across the vacuum. The PAW files are Ni, Al_GW, Si_GW, H, C and N_GW. Each energy is the difference of two self-consistent total energies, with and without the hole (ΔSCF). The hole is spherical and has no spin, and the rest of the core is frozen. The runs have no spin. The electron goes to the Fermi level. Our own classical correction, for a charge and its mirror image with the calculated dipole, takes out the repulsion of the hole's periodic images. Charges are Bader's, from critic2, and count the hole's own. They're only a rough guide to a shift, since a hole makes its atom's basin swell, and the border between two atoms of one element moves easily. So a species' gain of Bader electrons overstates what the hole draws from the slab, most of all where its atom is bonded to the surface. A bond here is a distance within about 0.4 Å of the sum of two covalent radii. For H that is 0.3 Å, but one of the species' that bridges to the surface stays bonded until it's about a fifth further off than in the free molecule.", "scale": "The calculation gives only differences, so each functional is made to match one measured line of each element, which no shift depends on: Si 2p3/2 at 107.1 eV in SiH4 gas (our estimate from the 107.3 eV that Ozaki et al., 2016 give for Si 2p, which we take for the doublet's centre); N 1s at 405.52 eV in NH3 gas (as given by Jana and Herbert, 2023); C 1s at 290.84 eV in CH4 gas (as given by Wang and Chong, 2025); Ni 2p3/2 at 852.8 eV from the Fermi level in NiAl (as given by Hsu et al., 1988); Al 2p3/2 at 72.7 eV from the Fermi level in aluminium (as given by Preobrajenski et al., 2021).", "known_errors": "Our lab check was on faces of metals, clean and with atoms or small molecules. r²SCAN missed 19 measured shifts of the substrate's own top atoms by 0.07 eV on average, or 20% of their mean size (RPBE by 0.06 eV and PBEsol by 0.06 eV), and by 0.1 at most, and had the right sign in 15 of the 15 of 0.2 eV or more. It missed 34 binding energies by 0.20 eV on average, or 0.05% (RPBE by 0.26 eV and PBEsol by 0.27 eV), and by 0.7 at most. In a change of those from one species or surface to another it missed by 0.29 eV, or 23% of the changes' mean size. That met our own marks. It had no case like this one, with such a species on this sort of substrate, so these values' errors may be larger. The scale of Al is set in a metallic crystal, and carries over to other materials less well. On such scales r²SCAN's binding energies of gases were off from measurements by -0.1 to +0.1 eV for Sn, -1.2 to -0.3 eV for Ti, -1.1 to -0.3 eV for Cr, +0.3 to +0.4 eV for Fe and +0.2 to +0.9 eV for Co (at most 0.3%), and no other element was tested. A distance between such a line and another element's has that error too, and shifts between like compounds should be surer. On the molecules by which we chose the PAW files, r²SCAN's shifts differed on average from those of all-electron PySCF, whose whole core relaxes, by 0.18 eV for Si (7%; 6 molecules; 0.11 eV in the final-state part alone), 0.04 eV for N (1%; 8 molecules; 0.02 eV in the final-state part alone), 0.05 eV for C (1%; 10 molecules; 0.03 eV in the final-state part alone), 0.08 eV for Ni (8%; 3 molecules; 0.23 eV in the final-state part alone) and 0.15 eV for Al (6%; 6 molecules; 0.09 eV in the final-state part alone). In tests on Al, Cu or Ru, a line moved by 0.02 eV on average and 0.07 at most with the holes twice as far apart, at the same coverage (6 holes, in PBEsol); by 0.01 eV on average and 0.02 at most with a finer k-mesh (6 holes, in PBEsol); by 0.04 eV on average and 0.14 at most with a cutoff of 600 eV and exact projectors (6 holes, in r²SCAN). At the top of a tall species the holes' distance moved one by 0.11 eV. No thicker slab of a metal was tested. No shift of a surface species from a free molecule was checked against measurements, and such a one also has the error of the face's vacuum level. The lines are for this coverage, and include the field of the species in the other cells. In three PBEsol tests outside metals, a quarter of the coverage moved a line by 0.14 to 0.37 eV, or 14 to 27% of the species' change to the vacuum level. A line also depends on its structure: bonds 0.02 Å shorter moved one molecule's Hf 4f by 0.22 eV.", "substrate": {"about": "Its own lines are of a hole in a supercell of 128 atoms of the bulk crystal, at the slab's calculated lattice. The scales' crystals have lattices of their own, so even a pure metal's line can differ a little from the one that sets its scale.", "binding_energy_eV": {"Ni 2p3/2": {"r²SCAN": 852.87, "RPBE": 852.87, "PBEsol": 852.87}, "Al 2p3/2": {"r²SCAN": 72.42, "RPBE": 72.48, "PBEsol": 72.46}}, "clean_face's_work_function_eV": {"r²SCAN": 4.83, "RPBE": 4.62, "PBEsol": 4.81}, "work_function_with_the_species_in_r²SCAN_eV": 3.59}, "lines": [{"line": "Si 2p3/2", "atom": "Si1", "which_is": "Si in SiH3(NEt2), bonded to 3 H and N, and to 2 Ni of the surface", "atoms_like_it_with_itself": 1, "bond_lengths_ang": {"H": [1.49, 1.74, 1.75], "N": [1.83], "surface Ni": [2.26, 2.26]}, "height_over_the_clean_face's_outermost_heavy_atom_ang": 1.8, "binding_energy_eV": {"r²SCAN": 100.67, "RPBE": 100.67, "PBEsol": 100.67}, "shifts": [{"from": "free SiH3(NEt2)'s Si bonded to 3 H and N", "eV": {"r²SCAN": -1.05, "RPBE": -1.2, "PBEsol": -1.04}, "initial-state_part_in_r²SCAN_eV": 2.05, "final-state_part_in_r²SCAN_eV": -3.1}], "in_r²SCAN": {"bader_charge_without_and_with_the_hole_e": [1.98, 0.9], "species'_gain_of_bader_electrons_with_the_hole": 1.13, "correction_for_the_hole's_images_already_included_eV": -0.01}}, {"line": "N 1s", "atom": "N2", "which_is": "N in SiH3(NEt2), bonded to 2 C and Si, and to Al of the surface", "atoms_like_it_with_itself": 1, "bond_lengths_ang": {"C": [1.49, 1.49], "Si": [1.83], "surface Al": [2.16]}, "height_over_the_clean_face's_outermost_heavy_atom_ang": 2.3, "binding_energy_eV": {"r²SCAN": 399.05, "RPBE": 399.07, "PBEsol": 399.2}, "shifts": [{"from": "free SiH3(NEt2)'s N bonded to 2 C and Si", "eV": {"r²SCAN": -0.09, "RPBE": -0.23, "PBEsol": -0.12}, "initial-state_part_in_r²SCAN_eV": 2.43, "final-state_part_in_r²SCAN_eV": -2.52}], "in_r²SCAN": {"bader_charge_without_and_with_the_hole_e": [-1.59, -1.37], "species'_gain_of_bader_electrons_with_the_hole": 0.63, "correction_for_the_hole's_images_already_included_eV": -0.06}}, {"line": "C 1s", "atom": "C3", "which_is": "C in SiH3(NEt2), bonded to 2 H, N and C", "atoms_like_it_with_itself": 2, "bond_lengths_ang": {"H": [1.09, 1.09], "N": [1.49], "C": [1.52]}, "height_over_the_clean_face's_outermost_heavy_atom_ang": 3.0, "doubt": "With a hole in every cell the work function is under 2 eV, so the species probably draws too many electrons. In one such test, putting the holes twice as far apart cut those by 30%, and the line by 0.11 eV.", "binding_energy_eV": {"r²SCAN": 285.89, "RPBE": 285.88, "PBEsol": 285.89}, "shifts": [{"from": "free SiH3(NEt2)'s C bonded to 2 H, N and C", "eV": {"r²SCAN": -0.67, "RPBE": -0.82, "PBEsol": -0.72}, "initial-state_part_in_r²SCAN_eV": 1.39, "final-state_part_in_r²SCAN_eV": -2.06}], "in_r²SCAN": {"bader_charge_without_and_with_the_hole_e": [0.33, -0.76], "species'_gain_of_bader_electrons_with_the_hole": 0.54, "correction_for_the_hole's_images_already_included_eV": -0.11}}, {"line": "C 1s", "atom": "C4", "which_is": "C in SiH3(NEt2), bonded to 3 H and C", "atoms_like_it_with_itself": 2, "bond_lengths_ang": {"H": [1.09, 1.09, 1.09], "C": [1.52]}, "height_over_the_clean_face's_outermost_heavy_atom_ang": 3.4, "doubt": "With a hole in every cell the work function is under 2 eV, so the species probably draws too many electrons. In one such test, putting the holes twice as far apart cut those by 30%, and the line by 0.11 eV.", "binding_energy_eV": {"r²SCAN": 285.04, "RPBE": 285.07, "PBEsol": 285.02}, "shifts": [{"from": "free SiH3(NEt2)'s C bonded to 3 H and C", "eV": {"r²SCAN": -0.62, "RPBE": -0.76, "PBEsol": -0.68}, "initial-state_part_in_r²SCAN_eV": 1.17, "final-state_part_in_r²SCAN_eV": -1.79}], "in_r²SCAN": {"bader_charge_without_and_with_the_hole_e": [0.06, -1.13], "species'_gain_of_bader_electrons_with_the_hole": 0.48, "range_of_the_like_atoms'_initial-state_shifts_from_this_one_eV": [0.0, 0.24], "correction_for_the_hole's_images_already_included_eV": -0.15}}, {"line": "Ni 2p3/2", "atom": "Ni5", "which_is": "surface Ni bonded to H, 6 Al and 4 Ni, and to Si of the species", "atoms_like_it_with_itself": 2, "bond_lengths_ang": {"H": [1.53], "Al": [2.5, 2.51, 2.52, 2.53, 2.54, 2.63], "Ni": [2.84, 2.88, 2.88, 2.92], "species Si": [2.26]}, "height_over_the_clean_face's_outermost_heavy_atom_ang": 0.0, "binding_energy_eV": {"r²SCAN": 853.41, "RPBE": 853.37, "PBEsol": 853.36}, "shifts": [{"from": "the substrate's own line", "eV": {"r²SCAN": 0.54, "RPBE": 0.5, "PBEsol": 0.49}, "initial-state_part_in_r²SCAN_eV": 0.55, "final-state_part_in_r²SCAN_eV": -0.01}], "in_r²SCAN": {"bader_charge_without_and_with_the_hole_e": [-1.36, -0.59], "correction_for_the_hole's_images_already_included_eV": 0.0}}, {"line": "Al 2p3/2", "atom": "Al6", "which_is": "surface Al bonded to 6 Ni and 3 Al, and to N of the species", "atoms_like_it_with_itself": 1, "bond_lengths_ang": {"Ni": [2.41, 2.41, 2.63, 2.63, 2.64, 2.65], "Al": [2.9, 2.92, 2.96], "species N": [2.16]}, "height_over_the_clean_face's_outermost_heavy_atom_ang": 0.2, "binding_energy_eV": {"r²SCAN": 72.87, "RPBE": 72.91, "PBEsol": 72.9}, "shifts": [{"from": "the substrate's own line", "eV": {"r²SCAN": 0.45, "RPBE": 0.44, "PBEsol": 0.44}, "initial-state_part_in_r²SCAN_eV": 0.54, "final-state_part_in_r²SCAN_eV": -0.09}], "in_r²SCAN": {"bader_charge_without_and_with_the_hole_e": [1.78, 0.36], "correction_for_the_hole's_images_already_included_eV": 0.0}}], "agreement_of_the_functionals": {"shifts_whose_sign_they_agree_on": 5, "shifts_whose_sign_they_disagree_on": 0, "other_shifts_within_0.1_eV_of_zero_in_one_or_more": 1, "their_mean_span": "0.11 eV, or 19% of the shifts' mean size"}, "clean_face's_top_atoms'_binding_energies_in_r²SCAN_eV": ["Al bonded to 6 Ni and 4 Al, 0.0 Å deep: 72.25", "Ni bonded to 6 Al and 4 Ni, 0.2 Å deep: 852.50", "Al bonded to 8 Ni and 6 Al, 2.1 Å deep: 72.27", "Ni bonded to 8 Al and 6 Ni, 2.1 Å deep: 852.83"], "structure": {"about": "In Å, with z along the outward normal. The atoms with lines are numbered, and the rest of the species and the slab's nearest atoms follow.", "cell_ang": [[11.43, 0.0, 0.0], [-5.715, 8.082, 0.0], [0.0, 0.0, 22.0]], "atoms": ["Si1 0.00 0.00 0.00", "N2 0.03 1.74 0.56", "C3 -1.19 2.23 1.25", "C4 1.37 3.58 1.66", "Ni5 1.42 -0.06 -1.76", "Al6 0.02 2.16 -1.56", "H 1.73 -0.09 -0.25", "H -1.72 -0.03 -0.25", "H 0.01 -0.89 1.19", "C -1.36 1.72 2.68", "C 1.26 2.10 1.32", "H -2.31 2.07 3.07", "H -0.57 2.08 3.34", "H -1.36 0.63 2.71", "H -2.06 1.92 0.67", "H -1.18 3.32 1.22", "H 2.12 1.82 0.70", "H 1.31 1.49 2.22", "H 0.64 3.89 2.40", "H 2.36 3.77 2.06", "H 1.25 4.19 0.76", "Ni -1.42 -0.04 -1.76", "Ni -1.45 4.03 -1.99", "Ni 1.47 4.03 -1.99", "Al 2.89 -2.08 -1.79", "Al 0.00 -0.05 -3.83", "Al 2.85 -0.04 -3.84", "Al 2.90 2.00 -1.84", "Al 0.00 -2.16 -1.85", "Ni 1.40 1.96 -3.81", "Al -2.89 2.01 -1.84", "Ni -1.38 1.96 -3.80", "Al 2.84 6.01 -1.81", "Ni 1.44 -2.04 -3.85", "Ni 4.33 -0.03 -1.97", "Al 0.00 4.01 -3.87", "Ni 7.11 -0.04 -1.97", "Al 5.71 -2.07 -1.77"]}, "run_times": ["the ground state of a slab in VASP, in PBEsol and then RPBE and then r²SCAN (83 atoms): 1,724 s on 16 vCPUs (AMD EPYC).", "a core hole of a slab in VASP, in PBEsol and then RPBE and then r²SCAN, 6 runs (83 atoms): 1,025 to 2,713 s each on 16 vCPUs (AMD EPYC, Intel Xeon)."]}